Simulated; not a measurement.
{"subject": "Diffusion of one Pt adatom on bare cubic TaN(100), distorted", "series": ["Adatoms on bare cubic TaN(100), distorted, in which the adatom changes", "Pt adatoms on bare faces of compounds and semiconductors, in which the substrate changes"], "substrate": "The cell has Ta₄₈N₄₈ and one adatom, in 12.41 × 12.41 Å at 90°, and is 20.4 Å high. The slab was cut from the bulk crystal, with 3 atomic layers. The lowest is held at the bulk's places. The best arrangements from annealing with the learned potential PET-MAD-S were at most 0.01 eV lower in DFT. Its lattice constants are r²SCAN+rVV10's. Real cubic TaN has vacancies. This perfect, thin slab distorts, which in r²SCAN+rVV10 lifts one top N in four and lowers the energy by about 0.17 eV for each top Ta. That pattern is this cell's, not a measured one, and another functional or an adsorbate can change it. The clean slab was relaxed in each semilocal method, also from one random shake, which found nothing lower by over 0.02 eV.", "method": {"rev-vdW-DF2": "Plane-wave PAW in the DFT code, with a cutoff of 510 eV (the middle of a smooth one), 3 × 3 k-points centred on Γ, Gaussian smearing of 0.15 eV extrapolated to zero, and a dipole correction. Sites and saddles were run without spin, unless a test of each found a lower magnetic state. Each site and saddle is converged to 0.03 eV/Å on DFT's own forces, and each saddle's DFT curvature along its path is negative or nearly zero, unless a doubt says otherwise. Forces had an SCF tolerance of 1e-6 eV an atom, which is looser than the default. Each energy had the default, and the program's search for lower electronic states. In a magnetic slab that search keeps the order of the slab's moments.", "r²SCAN+rVV10": "Converged in the same way in the same cell, with a cutoff of 570 eV. Its points began at rev-vdW-DF2's, and it had no search of its own for other sites or paths.", "RPBE": "Converged in the same way in the same cell, with a cutoff of 510 eV. rev-vdW-DF2's points didn't give its barriers, so it had a search of its own, from those paths.", "search": "The learned potential PET-MAD-S v1.6.0, corrected to this case's 98 rev-vdW-DF2 points, proposed the structures. From 21 unlike places it found 9 sites and traced 12 paths between sites. Exchange with the surface's atoms isn't covered. Every energy here is DFT's, but which sites a saddle joins, and the stability of each point in other directions, rest on that corrected potential.", "left_out": "The energies have no zero-point or thermal part, and no spin–orbit coupling. The cell is neutral, and the surface has no defects but those named."}, "known_errors": ["Against 87 measured barriers on flat faces, mostly of metals, r²SCAN+rVV10's median error is 26% (0.08 eV), more often too high than too low, which misses our mark of 20%. Between cases that share an adatom or a substrate and differ by over 0.1 eV, it has the right order in 169 of 186 pairs, with a mean error of 47% of the mean difference. The measurements have errors too, and those of different laboratories sometimes differ severalfold. Only 9 of them aren't on metals (Ge(001), Si(001), TiO2(110), graphene), and there the median error is 31% (0.09 eV), or 26% in PBEsol.", "Against 26 measured adsorption energies of metal atoms, nearly all on metals, r²SCAN+rVV10's median error is 26% (0.53 eV; always guessing the measured median gives 15%), and it binds too strongly in 21. That misses our mark of 10%.", "A harder search from other starts, begun on another potential, was made for 19 random cases of this sort (4 slower ones, on the less symmetric faces above all, had not ended, and may do worse). It changed 1 of 18 barriers by over 0.03 eV (+0.12 eV), and 3 more had a value in only one of the searches. Rearranged structures are only met by chance, and it met one over 0.1 eV below the usual search's lowest in 4 of those cases. In one its lowest site was 0.1 eV (3%) lower.", "Thicker or wider slabs of this sort weren't tried with an adatom."], "meanings": "An adsorption energy is from the clean slab and the free atom, and is negative where the atom binds. A barrier for hopping is the highest saddle on the lowest route that was found from the adatom's lowest site to a copy of it, less that site's energy. A structure counts as rearranged, and not as a site, if an atom of the slab has left its place, or if the adatom lies over 2 Å below where it would touch the slab from above (by covalent radii).", "doubts": ["Some of these results are doubtful; see the notes after them."], "energies_eV": {"barrier for hopping, in the easiest direction": {"rev-vdW-DF2": 0.261, "r²SCAN+rVV10": 0.268}, "barrier for hopping, in any other direction": {"rev-vdW-DF2": 0.369, "r²SCAN+rVV10": 0.417}, "adsorption energy": {"rev-vdW-DF2": -4.986, "r²SCAN+rVV10": -5.078}}, "not_found": ["RPBE has no barrier for hopping in the easiest direction, as its search ended with no route whose site and highest saddle it had both matched to converged ones.", "The adsorption energy isn't given in RPBE, as atoms of this thin slab's middle layer have come off the held one."], "agreement_between_methods": ["The barrier for hopping spans 0.007 eV among these 2 methods, or 3% of their mean size.", "The adsorption energy spans 0.092 eV among these 2 methods, or 2% of their mean size.", "They agree on the sign of each energy that more than one of them gives."], "rates_per_second": {"about": "At 25, 100, 250 and 400 °C, for crossing one copy of that saddle from the site that its barrier counts from, by transition-state theory with no tunnelling or recrossing. Every method takes rev-vdW-DF2's prefactors, which treat the adatom alone, on a held slab, as a quantum harmonic oscillator. The prefactors haven't been checked against measurements, and an error of 0.1 eV in a barrier changes a rate 49-fold at 25 °C and 5.6-fold at 400 °C.", "hopping, in the easiest direction": {"prefactor": "1.8e12, 1.8e12, 1.8e12, 1.8e12 (from vibrations of 1.4, 1.5 and 4.1 THz at the site, and 1.0 and 4.9 THz across the saddle)", "rev-vdW-DF2": "6.9e7, 5.3e8, 5.5e9, 2.0e10", "r²SCAN+rVV10": "5.2e7, 4.3e8, 4.7e9, 1.8e10", "fastest_over_slowest": "1.3, 1.2, 1.2, 1.1"}, "hopping, in any other direction": {"prefactor": "1.7e12, 1.7e12, 1.7e12, 1.7e12 (from vibrations of 1.4, 1.5 and 4.1 THz at the site, and 1.1 and 4.7 THz across the saddle)", "rev-vdW-DF2": "9.9e5, 1.8e7, 4.8e8, 2.9e9", "r²SCAN+rVV10": "1.5e5, 4.0e6, 1.6e8, 1.3e9", "fastest_over_slowest": "6.5, 4.4, 2.9, 2.3"}}, "routes_in_rev-vdW-DF2": {"barrier for hopping, in the easiest direction": "On the corrected potential the route has 8 moves, of 1.5, 1.5, 1.5, 1.5, 1.5, 1.5, 1.5 and 1.5 Å, and advances by (0.0, -6.2) Å.", "barrier for hopping, in any other direction": "On the corrected potential the route has 10 moves, of 1.5, 1.9, 2.1, 2.1, 2.1, 2.1, 1.9, 1.5, 1.5 and 1.5 Å, and advances by (12.4, -6.2) Å."}, "sites_and_saddles_in_rev-vdW-DF2": {"lowest site": {"nearest_neighbours_A": "2 Ta at 2.58", "height_over_the_clean_slab's_outermost_atom_A": 1.82, "most_displaced_atom_of_the_slab": "N, by 0.26 Å", "adatom's_Bader_charge_e": -0.76, "adatom's_Hirshfeld_moment_muB": 0.0, "change_in_the_work_function_eV": 0.28, "atoms_around_the_adatom_A": "Pt 0.00 0.00 0.00; Ta 0.18 1.44 -2.14; Ta 0.18 -1.44 -2.14; N -1.56 0.00 -2.35; N 1.88 0.00 -2.12; N 1.62 3.08 -1.93; N 1.62 -3.09 -1.93; N -1.44 3.09 -2.15; N -1.44 -3.09 -2.15; Ta -3.09 1.64 -2.32"}, "saddle of the hop in the easiest direction": {"energy_over_the_lowest_site_eV": 0.261, "nearest_neighbours_A": "1 Ta at 2.31", "height_over_the_clean_slab's_outermost_atom_A": 2.16, "most_displaced_atom_of_the_slab": "Ta, by 0.45 Å", "adatom's_Bader_charge_e": -0.75, "adatom's_Hirshfeld_moment_muB": 0.0, "change_in_the_work_function_eV": 0.3, "adatom's_rough_share_of_the_motion_along_the_path": 0.85, "atoms_around_the_adatom_A": "Pt 0.00 0.00 0.00; Ta -0.64 -0.11 -2.22; N 0.88 1.48 -2.63; N 0.88 -1.70 -2.57; N -2.25 1.41 -2.41; N -2.18 -1.67 -2.32; Ta 2.48 -0.16 -2.62; Ta -0.76 2.98 -2.67"}, "saddle of the hop in another direction": {"energy_over_the_lowest_site_eV": 0.369, "nearest_neighbours_A": "1 Ta at 2.34", "height_over_the_clean_slab's_outermost_atom_A": 2.1, "most_displaced_atom_of_the_slab": "Ta, by 0.38 Å", "adatom's_Bader_charge_e": -0.74, "adatom's_Hirshfeld_moment_muB": 0.0, "change_in_the_work_function_eV": 0.3, "adatom's_rough_share_of_the_motion_along_the_path": 0.87, "atoms_around_the_adatom_A": "Pt 0.00 0.00 0.00; Ta -0.72 0.17 -2.22; N 0.80 -1.46 -2.49; N 0.71 1.81 -2.34; Ta 2.17 0.23 -2.56; N -2.32 -1.40 -2.48; N -2.36 1.69 -2.45; Ta -0.71 -2.97 -2.62"}, "other site 1": {"energy_over_the_lowest_site_eV": 0.035, "nearest_neighbours_A": "1 Ta at 2.59, 1 Ta at 2.60", "height_over_the_clean_slab's_outermost_atom_A": 1.78, "most_displaced_atom_of_the_slab": "N, by 0.22 Å", "adatom's_Bader_charge_e": -0.77, "adatom's_Hirshfeld_moment_muB": 0.0, "change_in_the_work_function_eV": 0.29, "atoms_around_the_adatom_A": "Pt 0.00 0.00 0.00; Ta -1.53 0.02 -2.10; Ta 1.53 -0.02 -2.10; N 0.00 -1.69 -2.27; N 0.00 1.69 -2.27; N 3.04 1.57 -1.88; N -3.04 -1.57 -1.88; N -3.13 1.53 -1.88; N 3.13 -1.53 -1.88; Ta -1.65 3.09 -2.28; Ta 1.65 -3.09 -2.28"}, "other site 2": {"energy_over_the_lowest_site_eV": 0.034, "nearest_neighbours_A": "2 Ta at 2.60", "height_over_the_clean_slab's_outermost_atom_A": 1.79, "most_displaced_atom_of_the_slab": "Ta, by 0.21 Å", "adatom's_Bader_charge_e": -0.77, "adatom's_Hirshfeld_moment_muB": 0.0, "change_in_the_work_function_eV": 0.29, "atoms_around_the_adatom_A": "Pt 0.00 0.00 0.00; Ta 1.54 -0.05 -2.09; Ta -1.54 0.05 -2.09; N -0.02 -1.68 -2.28; N 0.02 1.68 -2.28; N 3.04 1.57 -1.92; N -3.05 -1.57 -1.93; N -3.13 1.53 -1.82; N 3.13 -1.52 -1.82; Ta -1.65 3.04 -2.28; Ta 1.65 -3.04 -2.28"}}, "in_the_other_searches": {"RPBE": {"lowest site": {"nearest_neighbours_A": "2 Ta at 2.61", "size_of_the_adatom's_moment_muB": 0.0}}}, "clean_surface": {"work_function_eV": {"rev-vdW-DF2": 3.69, "r²SCAN+rVV10": 3.33, "RPBE": 3.24}, "top_layer's_d_band_centre_from_the_Fermi_level_eV": {"rev-vdW-DF2": {"Ta": 0.46}}, "largest_Hirshfeld_moment_of_an_atom_muB": {"rev-vdW-DF2": 0.0, "r²SCAN+rVV10": 0.34, "RPBE": 0.0}}, "free_atom": {"moment_muB": {"rev-vdW-DF2": 2.0, "r²SCAN+rVV10": 2.0, "RPBE": 2.0}, "has_fractional_occupations_in": ["rev-vdW-DF2"]}, "notes_on_the_results": {"doubts": ["A structure from another search, in which atoms of this thin slab's middle layer have come off the held one, lies 0.32 eV lower in r²SCAN+rVV10. It isn't counted as a site.", "The search in RPBE stopped at its limit of paths or time, with rival routes untraced, so a barrier may be too high, and the direction that is called the easiest is only the easiest that was found.", "The search met a structure in which the atom has gone beneath the surface, or displaced or reacted with its atoms, and which is 1.06 eV lower in RPBE. So any barriers are those of a metastable adatom, and the barrier to that structure, which wasn't calculated, may be lower.", "The clean slab is magnetic in r²SCAN+rVV10 (up to 0.34 μB on an atom), but not in rev-vdW-DF2 and RPBE. That magnetism may be an error of the functional, which its values then carry."]}, "run_times": ["r²SCAN+rVV10 relaxation of a clean slab (96 atoms): 7,028 s on 16 vCPUs (AMD EPYC).", "rev-vdW-DF2 relaxation of a clean slab, 2 runs (96 atoms): 578 to 790 s each on 16 vCPUs (AMD EPYC).", "search for sites and paths on the learned potential PET-MAD-S v1.6.0 (97 atoms): 371 s on 8 vCPUs (Intel Xeon).", "rev-vdW-DF2 single points that steer the search in the DFT code, 14 runs (97 atoms): 302 to 1,205 s each on 16 vCPUs (AMD EPYC, AMD EPYC 9755, Intel Xeon, Intel Xeon 6975P-C).", "search for sites and paths on the learned potential PET-MAD-S v1.6.0, corrected to the DFT points so far, 5 runs (97 atoms): 438 to 10,536 s each on 8 vCPUs (AMD EPYC, Intel Xeon).", "search for sites and paths on the learned potential PET-MAD-S v1.6.0, corrected to the DFT points so far, 11 runs (97 atoms): 467 to 10,738 s each on 16 vCPUs (AMD EPYC, Intel Xeon).", "rev-vdW-DF2 points that settle a minimum, and its search for lower states, in the DFT code, 6 runs (97 atoms): 1,080 to 3,960 s each on 16 vCPUs (AMD EPYC, AMD EPYC 9755, Intel Xeon, Intel Xeon 6975P-C).", "rev-vdW-DF2 points that settle a saddle, and its search for lower states, in the DFT code, 7 runs (97 atoms): 1,393 to 2,401 s each on 16 vCPUs (AMD EPYC, Intel Xeon, Intel Xeon 6975P-C).", "rev-vdW-DF2 single point of a clean slab, with the search for lower states, in the DFT code (96 atoms): 542 s on 16 vCPUs (AMD EPYC).", "rev-vdW-DF2 states of a free atom in the DFT code (1 atoms): 52 s on 8 vCPUs (AMD EPYC).", "rev-vdW-DF2 single points for the adatom's vibrations in the DFT code, 3 runs (97 atoms): 467 to 1,082 s each on 16 vCPUs (AMD EPYC, Intel Xeon).", "r²SCAN+rVV10 single point of a clean slab, with the search for lower states, in the DFT code (96 atoms): 113 s on one H100.", "r²SCAN+rVV10 states of a free atom in the DFT code (1 atoms): 323 s on 8 vCPUs (AMD EPYC).", "r²SCAN+rVV10 points that settle a saddle, and its search for lower states, in the DFT code, 12 runs (97 atoms): 2,491 to 22,723 s each on 32 vCPUs (AMD EPYC, AMD EPYC 9755, Intel Xeon, Intel Xeon 6975P-C).", "r²SCAN+rVV10 points that settle a minimum, and its search for lower states, in the DFT code, 7 runs (97 atoms): 3,207 to 16,764 s each on 32 vCPUs (AMD EPYC, Intel Xeon, Intel Xeon 6975P-C, Intel Xeon Platinum 8259CL).", "r²SCAN+rVV10 single points that steer the search in the DFT code, 26 runs (97 atoms): 1,313 to 4,992 s each on 32 vCPUs (AMD EPYC, AMD EPYC 9755, Intel Xeon, Intel Xeon 6975P-C).", "RPBE relaxation of a clean slab, 2 runs (96 atoms): 728 to 980 s each on 16 vCPUs (AMD EPYC).", "RPBE single point of a clean slab, with the search for lower states, in the DFT code (96 atoms): 894 s on 16 vCPUs (AMD EPYC).", "RPBE states of a free atom in the DFT code (1 atoms): 31 s on 8 vCPUs (AMD EPYC).", "RPBE points that settle a saddle, and its search for lower states, in the DFT code, 11 runs (97 atoms): 439 to 5,635 s each on 16 vCPUs (AMD EPYC, AMD EPYC 9755, Intel Xeon, Intel Xeon 6975P-C, Intel Xeon Platinum 8488C).", "RPBE points that settle a minimum, and its search for lower states, in the DFT code, 13 runs (97 atoms): 2,757 to 8,727 s each on 16 vCPUs (AMD EPYC, AMD EPYC 9755, Intel Xeon, Intel Xeon 6975P-C, Intel Xeon Platinum 8488C).", "RPBE single points that steer the search in the DFT code, 23 runs (97 atoms): 126 to 759 s each on 16 vCPUs (AMD EPYC, AMD EPYC 9755, Intel Xeon, Intel Xeon 6975P-C).", "RPBE points that settle a saddle, and its search for lower states, in the DFT code, 4 runs (97 atoms): 3,618 to 22,145 s each on 32 vCPUs (AMD EPYC 9755, Intel Xeon 6975P-C, Intel Xeon Platinum 8259CL).", "rev-vdW-DF2 points that settle a minimum, and its search for lower states, in the DFT code, 2 runs (97 atoms): 74 to 80 s each on one H100.", "r²SCAN+rVV10 points that settle a minimum, and its search for lower states, in the DFT code (97 atoms): 452 s on one H100.", "RPBE points that settle a minimum, and its search for lower states, in the DFT code (97 atoms): 80 s on one H100."]}